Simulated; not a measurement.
{"formula": "KTaO3", "space_group": "Pm-3m", "property": "the optical frequencies, with the atoms that move in each", "method": {"name": "lattice dynamics at Γ, starting from the crystal as relaxed in MS2", "program": "VASP 6.6.1", "run_in": "MS2", "as_run": ["VASP calculated the vibrations at Γ from displacements in MS2, for the relaxed crystal."], "in_general": "The harmonic frequencies at the zone centre of the primitive cell are calculated in the ground state's own method and magnetic order, for a metal or an insulator. They leave out the longitudinal shift, anharmonicity and the rest of the zone, so they can't show that a crystal is stable. Against 15 or more crystals' measurements, r²SCAN's and HSE06's highest frequency was typically 2 or 3% off, more if soft. Our DFT code gives the force constants, or VASP the forces on displaced atoms, from which our own scripts take them. The scripts impose the crystal's symmetry and the acoustic sum rule, and find the modes."}, "notes": ["VASP calculated the vibrations at Γ from displacements in MS2, for the relaxed crystal."], "values": {"lowest_optical_vibration_at_Γ_in_cm⁻¹": 33, "highest_vibration_at_Γ_without_the_longitudinal_shift_in_cm⁻¹": 530}, "structure": {"cell": {"a": 3.986}, "sites": [["K", "1a", 0, 0, 0], ["Ta", "1b", 0.5, 0.5, 0.5], ["O", "3c", 0, 0.5, 0.5]], "relaxed_in": "MS2", "starting_structure": "a measured one from the Crystallography Open Database"}, "notes_on_the_results": {"notes": ["Optical vibrations at Γ in cm⁻¹, each with the element that has the largest share of its kinetic energy: 33 (×3, 69% O), 188 (×3, 82% K), 266 (×3, 100% O), 530 (×3, 100% O). In a polar crystal these are the transverse frequencies.", "Each element's frequency in cm⁻¹, if one of its atoms moved in every primitive cell, all in step, with the other atoms held, as a root mean square over sites and directions: K 170, Ta 47 and O 345. That leaves out the forces between an atom and its own copies, the nearest 4.0 Å away, so an atom that moved alone could be far faster. The root mean square of all the frequencies at Γ, with the three acoustic ones as zero, is 279 cm⁻¹."]}, "run_times": {"this_calculation": ["VASP, MS2 forces in one displaced cell for Γ phonons, 4 runs (5 atoms, 128 k-points): 21 to 37 s each on 16 vCPUs (AMD EPYC), summing to 1.8 min."]}}